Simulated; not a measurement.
{"formula": "HfAl3", "space_group": "I4/mmm", "property": "relaxed structure and ground state", "method": {"name": "r²SCANh", "program": "dft", "in_general": "The crystal is relaxed with density functional theory in a plane-wave PAW code, using r²SCANh, a hybrid of r²SCAN with a tenth of exact exchange, with spin. DFT starts from a learned potential's guess (PET-MAD or PET-OMat) where that lies near the starting structure, and from the starting structure too where the guess goes far. A few collinear magnetic orders are tried wherever a moment survives, and the relaxation keeps the starting symmetry unless such an order lowers it. All this is at 0 K, for perfectly ordered crystals, without zero-point energy, spin–orbit coupling, a Hubbard U or long-range dispersion forces. Here r²SCAN relaxes each crystal first and searches its magnetic orders. r²SCANh then relaxes it again on a coarser k-mesh, and its energy is corrected to the usual mesh by the change that r²SCAN shows between the two. That leaves an error of about 2 meV per atom in an insulator, and up to 20 in a metal. Where both functionals give a crystal no moments and a gap of over 0.15 eV, and r²SCAN shows that the coarser mesh displaces its structure, that is corrected in the same way."}, "notes": ["r²SCANh began from r²SCAN's result, and ran on a coarser k-mesh. Its energy is corrected to the usual mesh by the change that r²SCAN shows between the two, which in a metal leaves it uncertain by 5 to 20 meV per atom."], "values": {"volume_Å3_per_atom": 16.82, "density_g_per_cm3": 6.4, "formation_energy_eV_per_atom": -0.461, "band_gap_eV": 0.0, "magnetic_order": "none"}, "structure": {"cell": {"a": 3.972, "c": 17.059}, "sites": [["Hf", "4e", 0, 0, 0.119], ["Al", "4c", 0, 0.5, 0], ["Al", "4d", 0, 0.5, 0.25], ["Al", "4e", 0, 0, 0.3754]], "relaxed_in": "r²SCANh", "starting_structure": "a calculated one from the Materials Project", "before_relaxation": {"space_group": "I4/mmm", "cell": {"a": 3.97, "c": 17.086}, "sites": [["Hf", "4e", 0, 0, 0.1194], ["Al", "4c", 0, 0.5, 0], ["Al", "4d", 0, 0.5, 0.25], ["Al", "4e", 0, 0, 0.3751]]}}, "notes_on_the_results": {"notes": ["Relaxed HfAl₃: space group I4/mmm, 8 atoms in the primitive cell, 16.82 Å³ per atom, 6.40 g/cm³", "Neighbours: Hf has 12 Al (4 at 2.81, 4 at 2.84 and 4 at 2.99 Å) [cuboctahedron]. Al1 has 8 Al (4 at 2.81 and 4 at 2.91 Å) and 4 Hf at 2.84 Å [cuboctahedron]. Al2 has 8 Al (4 at 2.81 and 4 at 2.92 Å) and 4 Hf at 2.99 Å [cuboctahedron]. Al3 has 4 Hf at 2.81 Å and 8 Al (4 at 2.91 and 4 at 2.92 Å) [cuboctahedron]. The shortest Hf–Hf distance is 3.97 Å.", "Formation energy: −0.461 eV per atom, from hcp Hf (space group P6_3/mmc) and fcc Al (space group Fm-3m).", "Magnetism: no moments.", "r²SCAN had relaxed the crystal to 16.85 Å³ per atom.", "Band gap (r²SCANh): none, so it is a metal."]}, "run_times": {"this_calculation": ["The learned potential PET-MAD, first guess at the structure, which DFT may not use (8 atoms): 7 s on 4 vCPUs (AMD EPYC).", "r²SCAN single point, 6 runs (8 atoms): from 3 s (147 k-points) to 14 s (243 k-points, spin-polarised, light settings) on 4 vCPUs, summing to 42 s.", "r²SCAN relaxation (8 atoms, 400 k-points, 5 steps): 15 s on 4 vCPUs (Intel Xeon Platinum 8488C).", "r²SCANh relaxation (8 atoms, 147 k-points, 4 steps): 4.2 min on 16 vCPUs (Intel Xeon).", "Together these used 71 vCPU-minutes."]}}